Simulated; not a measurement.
{"formula": "Bi2O3", "space_group": "P2_1/c", "property": "relaxed structure and ground state", "method": {"name": "PBE+D3", "program": "dft", "in_general": "The crystal is relaxed with density functional theory in a plane-wave PAW code, using PBE+D3, with spin. That is PBE, a GGA functional, with the D3(BJ) correction for dispersion forces. DFT starts from a learned potential's guess (PET-MAD or PET-OMat) where that lies near the starting structure, and from the starting structure too where the guess goes far. A few collinear magnetic orders are tried wherever a moment survives, and the relaxation keeps the starting symmetry unless such an order lowers it. All this is at 0 K, for perfectly ordered crystals, without zero-point energy, spin–orbit coupling or a Hubbard U.", "caveats": ["Spin–orbit coupling, which is left out, may narrow this gap. In our tests on 266 insulators with bismuth, pooled over methods from PBE and r²SCAN to hybrids and G₀W₀, it took 0.45 eV off the gap in the median, and up to 1.7."]}, "structure": {"cell": {"a": 5.888, "b": 8.119, "c": 7.466, "beta": 112.36}, "sites": [["Bi", "4e", 0.0223, 0.1876, 0.3667], ["Bi", "4e", 0.4603, 0.5439, 0.7241], ["O", "4e", 0.2299, 0.5327, 0.986], ["O", "4e", 0.2641, 0.5515, 0.3761], ["O", "4e", 0.2773, 0.204, 0.2069]], "relaxed_in": "PBE+D3", "starting_structure": "a measured one from the Crystallography Open Database", "before_relaxation": {"space_group": "P2_1/c", "cell": {"a": 5.844, "b": 8.157, "c": 7.503, "beta": 112.97}, "sites": [["Bi", "4e", 0.0227, 0.1837, 0.3615], ["Bi", "4e", 0.4599, 0.5426, 0.7238], ["O", "4e", 0.232, 0.5283, 0.9894], ["O", "4e", 0.2649, 0.5477, 0.3728], ["O", "4e", 0.2771, 0.1957, 0.2074]]}}, "values": {"volume_Å3_per_atom": 16.5, "density_g_per_cm3": 9.38, "formation_energy_eV_per_atom": -1.268, "band_gap_eV": 2.2, "least_direct_gap_eV": 2.44, "magnetic_order": "none"}, "measured": ["Measured at an unlisted temperature: a = 5.844 Å, b = 8.157 Å, c = 7.503 Å and β = 112.97° (Ivanov et al., Powder Diffraction 16, 227, 2001; COD 1526458). The relaxed volume is 0.2% larger. In the measured cell, the relaxed fractional coordinates put every atom within 0.07 Å of its measured place."], "notes_on_the_results": {"notes": ["Relaxed Bi₂O₃: space group P2_1/c, 20 atoms in the primitive cell, 16.50 Å³ per atom, 9.38 g/cm³", "Neighbours: Bi1 has 5 O at 2.16 to 2.56 Å. Bi2 has 6 O at 2.17 to 2.77 Å. O1 has 4 Bi at 2.16 to 2.77 Å. O2 has 3 Bi (1 at 2.17, 1 at 2.24 and 1 at 2.41 Å). O3 has 4 Bi at 2.25 to 2.56 Å. The shortest Bi–Bi distance is 3.44 Å.", "Formation energy: −1.268 eV per atom, from rhombohedral Bi (space group R-3m) and O₂ molecules.", "Magnetism: no moments survive from a start with parallel spins.", "Band gap (PBE+D3): 2.20 eV, indirect, from a point near k = (0.15, 0, −0.51) to Γ. The least direct gap is 2.44 eV, at a point near k = (0.29, 0, 0.29). Spin–orbit coupling, which is left out, may narrow this gap. In our tests on 266 insulators with bismuth, pooled over methods from PBE and r²SCAN to hybrids and G₀W₀, it took 0.45 eV off the gap in the median, and up to 1.7. Here k is in the reciprocal axes of the conventional cell."]}, "run_times": {"this_calculation": ["PBE+D3 single point, 2 runs (20 atoms): 11 s (120 k-points) and 18 s (36 k-points, spin-polarised) on 4 vCPUs (AMD EPYC).", "PBE+D3 relaxation (20 atoms, 36 k-points, 9 steps): 38 s on 16 vCPUs (Intel Xeon).", "PBE+D3 single point with band energies (20 atoms, 36 k-points, bands at 89 k-points): 13 s on 16 vCPUs (AMD EPYC).", "PBE+D3 single point with band energies (20 atoms, 36 k-points, bands at 26 k-points): 15 s on 4 vCPUs (AMD EPYC).", "s-dftd3, D3 dispersion energies at several volumes (20 atoms): 1 s on 4 vCPUs (AMD EPYC).", "Together these used 17 vCPU-minutes."]}}